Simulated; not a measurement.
{"formula": "AcAlIO6", "space_group": "P312", "property": "plasma frequency and Fermi velocity", "method": {"name": "r²SCAN", "program": "The DFT code and BoltzTraP2 26.3.1", "known_error": "In our tests on 28 metals, its plasma frequencies missed the measured ones by 13% in the median and were mostly too high, most of all in the magnets Fe and FeSn, at 1.7 and 2.6 times the measured."}, "notes": ["BoltzTraP2 interpolated the bands from 549 irreducible k-points. The sums over the Fermi surface are at 300 K, without spin–orbit coupling. The plasma frequency is Drude's, unscreened. All electrons are taken to have one mean free path λ, which isn't calculated. Correlations that make electrons heavier are left out.", "These are the figures of the magnetic order that is given, and can change much with that order.", "The remaining notes are on the crystal's structure and ground state.", "Without a U, r²SCAN can turn an insulating oxide or halide with moments into a metal.", "r²SCAN can give a metal moments that are too large, or that the real one lacks, and can choose the wrong order."], "caution": "Some of these results are doubtful; see the notes after them.", "structure": {"cell": {"a": 5.182, "c": 5.42}, "sites": [["Al", "1a", 0, 0, 0], ["Ac", "1d", "1/3", "2/3", 0.5], ["I", "1e", "2/3", "1/3", 0], ["O", "6l", 0.3218, 0.0414, 0.7969]], "relaxed_in": "r²SCAN", "starting_structure": "a calculated one from the Alexandria database"}, "values": {"plasma_frequency_eV": 0.56, "rms_fermi_velocity_1e5_m_per_s": 1.4, "resistivity_times_mean_free_path_1e-16_ohm_m2": 288, "lowest_plasma_frequency_eV": 0.54, "highest_plasma_frequency_eV": 0.57, "resistivity_times_mean_free_path_along_best_axis_1e-16_ohm_m2": 284, "resistivity_times_mean_free_path_along_worst_axis_1e-16_ohm_m2": 289, "spin_polarisation_of_current_percent": -66}, "ground_state": {"method": "r²SCAN", "program": "dft", "energy_above_hull_meV_per_atom": 76, "magnetic_order": "ferromagnetic", "kind_of_order_is_decided_in_this_method": false}, "notes_on_the_results": {"notes": ["The plasma frequency is 0.57 eV in the ab plane and 0.54 along c, with a root mean square of 0.56.", "The resistivity times λ is 289 × 10⁻¹⁶ Ω m² in the ab plane and 284 along c, with a harmonic mean of 288.", "The mean plasma frequency is 0.23 eV for the majority spin and 0.51 eV for the minority spin, which add in squares. In these sums the two spins have 0.07 and 0.02 states per eV and atom, with root-mean-square velocities of 0.65 and 2.84 × 10⁵ m/s. With one relaxation time, the current's spin polarisation is 66%, in favour of the minority spin.", "In this method it has few carriers, whose number rests on a slight overlap of the bands, so these figures are only rough.", "The remaining notes are on the crystal's structure and ground state.", "The magnetic order is undecided, since a rougher run with opposed spins, which are slight within the atomic spheres, ended near or below parallel spins and wasn't followed up."]}, "run_times": {"this_property": ["r²SCAN single point with band energies, 5 runs (9 atoms, 900 k-points, spin-polarised): from 20 s (bands at 217 k-points) to 1.9 min (bands at 549 k-points) on 16 vCPUs, summing to 5.4 min.", "BoltzTraP2, band interpolation and Boltzmann transport, 3 runs (9 atoms, 2 bands): from 2 s (88 irreducible k-points) to 3 s (549 irreducible k-points) on 4 vCPUs (Intel Xeon), summing to 7 s.", "Together these used 87 vCPU-minutes."]}}